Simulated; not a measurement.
{"formula": "Ca3CoIrO6", "space_group": "R-3c", "property": "surface energy and band edges", "of": {"face": "(1 1 -2 0)", "termination": "2 Ca, with 2 O at 0.11 Å beneath it as cut"}, "method": {"name": "r²SCAN on a slab, with HSE06 for the band edges that are marked so", "program": "dft", "known_error": "Magnets with a gap are untested, and on ten faces of other crystals ionisation energies were on average 0.8 eV too low in r²SCAN and 0.4 eV off in HSE06, and up to 1.7 and 1.1 too low."}, "notes": ["The slab was started in the crystal's magnetic order, and no other was tried at the face.", "The band edges are the crystal's own, and leave out the face's states in the gap.", "The moments are sizes, for each element's outermost atoms, however deep those lie. Each is within a sphere whose radius is about 0.4 of its atom's shortest bond, so a change in that bond at the face changes the value by that alone.", "The cut breaks 28.1 Ca–O (2.31 to 2.61 Å) bonds per nm², for the two new faces together.", "The slab's atoms weren't shaken in DFT, so any distortion that orders the orbitals at the face may have been missed. In our tests with a U on six faces whose ions have a choice of orbitals, shaking lowered two surface energies, by 12 and 23%.", "The slab is bare and stoichiometric. A learned potential (PET-OMat) chose its cut and starting positions, from which r²SCAN relaxed it, with its middle held. A reconstruction may have been missed.", "The values leave out spin–orbit coupling.", "The remaining notes are on the crystal's structure and ground state.", "The magnetic orders were compared without spin–orbit coupling, which is strong on Ir, and can change which is lowest.", "r²SCAN can choose the wrong magnetic order, or give one to a crystal that really has none."], "caution": "Some of these results are doubtful; see the notes after them.", "values": {"surface_energy_J_per_m2": 1.02, "ionisation_energy_eV": 3.02, "electron_affinity_eV": 2.65, "ionisation_energy_hse06_eV": 3.87, "electron_affinity_hse06_eV": 2.24, "gap_at_face_eV": 0.26, "filled_surface_states_above_valence_top_eV": 0.11, "tensile_surface_stress_averaged_over_directions_N_per_m": 0.9, "outer_atoms_move_out_from_slab_middle_A": {"Ca": -0.25}, "moment_within_spheres_of_topmost_atoms_μB": {"Co": 2.63, "Ir": 0.39}, "their_moment_within_spheres_in_the_crystal_μB": {"Co": 2.63, "Ir": 0.4}}, "structure": {"cell": {"a": 9.173, "c": 10.808}, "sites": [["Ca", "18e", 0.3649, 0, 0.25], ["Co", "6a", 0, 0, 0.25], ["Ir", "6b", 0, 0, 0], ["O", "36f", 0.0231, 0.1813, 0.3839]], "relaxed_in": "r²SCAN", "starting_structure": "a calculated one from the Materials Cloud three-dimensional crystals database, as copied in the data set Massive Atomic Diversity", "slab": {"atoms": 132, "thickness_A": 27.6, "surface_cell": {"a": 6.37, "b": 8.96, "gamma": 92.0}}}, "ground_state": {"method": "r²SCAN", "program": "dft", "energy_above_hull_meV_per_atom": 64, "magnetic_order": "antiferromagnetic"}, "notes_on_the_results": {"notes": ["In r²SCAN+U (U = 2.3 eV on Co) the crystal has a gap of 0.49 eV. Here it's relaxed and cut without the U, which our slabs keep only for closed shells, or for magnets with a clear gap. The slab's d or f electrons may still have settled in other orbitals than the crystal's, which isn't checked directly.", "The remaining notes are on the crystal's structure and ground state.", "In its magnetic order, a distortion strains the crystal by up to 0.6% and shifts atoms by up to 0.07 Å, which is averaged out in the structure that is given.", "The ground state's band edges weren't searched for again with spin–orbit coupling, so its gap with that may be too wide.", "Without a U, the gap in r²SCAN of a compound with moments on an open d shell can be several times too narrow."]}, "run_times": {"this_property": ["The learned potential PET-OMat, first guess at the structure, which DFT may not use (44 atoms): 17 s on 4 vCPUs (Intel Xeon).", "The learned potential PET-OMat, screening and relaxations of candidate slabs, 4 runs: from 91 s (at most 96 atoms, 1 face) to 9.8 min (at most 200 atoms, 4 faces) on 16 vCPUs, summing to 21 min.", "r²SCAN relaxation in a fixed cell, 6 runs (spin-polarised, cell with vacuum): from 4.5 min (88 atoms, 12 k-points, 6 steps) to 39 min (132 atoms, 9 k-points, 10 steps) on 16 vCPUs (Intel Xeon), summing to 2.0 h.", "r²SCAN single point, 14 runs (spin-polarised): from 43 s (44 atoms, 80 k-points) to 29 min (132 atoms, 20 k-points, cell with vacuum) on 16 vCPUs (Intel Xeon), summing to 2.3 h.", "r²SCAN single point with band energies, 5 runs (spin-polarised): from 26 s (44 atoms, 16 k-points, bands at 1 k-point) to 23 min (132 atoms, 20 k-points, bands at 17 k-points, cell with vacuum) on 16 vCPUs (Intel Xeon), summing to 58 min.", "HSE06 single point with band energies (44 atoms, 16 k-points, bands at 3 k-points, spin-polarised): 2.3 min on 32 vCPUs (Intel Xeon).", "HSE06 single point, 3 runs (88 atoms, spin-polarised, cell with vacuum): from 23 min (4 k-points) to 39 min (6 k-points) on 16 vCPUs (Intel Xeon), summing to 85 min.", "Together these used 115 vCPU-hours.", "These runs were for 3 cuts of its faces together."]}}